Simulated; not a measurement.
{"formula": "YNiSi3", "space_group": "Cmmm", "property": "electric field gradients and quadrupole couplings", "method": {"name": "r²SCAN", "program": "our DFT code", "known_error": "In our tests on 74 crystals, 83 quadrupole couplings of various elements lay typically 10% from the measured ones, and within 25% four times in five, though small ones can be far off."}, "notes": ["The gradients are for atoms at rest. Vzz is the tensor's principal value of largest size. A coupling is the size of eQVzz/h, for the isotope's tabulated quadrupole moment Q (Stone, IAEA, INDC(NDS)-0833, 2021). A site's number counts its element's sites in the structure's order.", "The gradient at Ni is less sure than the known error says. In our repeats of gradients over 0.3 × 10²¹ V/m² that passed our other checks, our DFT code's and VASP's sizes differed by over a quarter at 17 of 48 sites of Ni and 12 of 44 of Ir, against 4% of all others."], "caution": "Some of these results are doubtful; see the notes after them.", "structure": {"cell": {"a": 3.928, "b": 20.924, "c": 3.954}, "sites": [["Y", "4i", 0, 0.1689, 0], ["Ni", "4j", 0, 0.3903, 0.5], ["Si", "4i", 0, 0.4438, 0], ["Si", "4j", 0, 0.0562, 0.5], ["Si", "4j", 0, 0.2824, 0.5]], "relaxed_in": "r²SCAN", "starting_structure": "a calculated one from the Materials Project"}, "values": {"sites": {"Y": {"Vzz_1e21_V_per_m2": 1.91, "asymmetry": 0.61}, "Ni": {"Vzz_1e21_V_per_m2": -2.57, "asymmetry": 0.15, "Vzz_axis": "along b (towards a neighbouring Si)", "isotope": "61Ni", "quadrupole_coupling_size_MHz": 10.1, "highest_NQR_line_MHz": 5.05}, "Si1": {"Vzz_1e21_V_per_m2": 4.7, "asymmetry": 0.62}, "Si2": {"Vzz_1e21_V_per_m2": 5.17, "asymmetry": 0.47}, "Si3": {"Vzz_1e21_V_per_m2": 2.48, "asymmetry": 0.55}}}, "ground_state": {"method": "r²SCAN", "program": "our DFT code", "energy_above_hull_meV_per_atom": 0, "magnetic_order": "none"}, "notes_on_the_results": {"notes": ["By Löwdin's projections, Ni's d orbitals hold 8.90 electrons, and dxy + dx²−y² − (dxz + dyz)/2 − dz² is −0.06, with z along the axis of Vzz. These counts move charge from anions to cations, so they compare only between sites with like neighbours, and to about 0.03 electron. A positive imbalance makes Vzz more positive, but uneven p orbitals, which aren't counted, often outweigh it.", "At Y, Si1, Si2 and Si3, a coarser mesh of k-points may change the gradient by up to a quarter, or by 0.04 × 10²¹ V/m² where it is small."]}, "run_times": {"this_property": ["Our DFT code, r²SCAN single point with electric field gradients, 2 runs (10 atoms): 9 s (1,404 k-points) and 15 s (2,520 k-points) on 16 vCPUs (AMD EPYC).", "Our DFT code, r²SCAN single point (10 atoms, 560 k-points): 16 s on 4 vCPUs (AMD EPYC).", "Together these used 7.5 vCPU-minutes."]}}